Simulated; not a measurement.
{"formula": "CaAuZn2", "space_group": "Cmcm", "property": "plasma frequency and Fermi velocity", "method": {"name": "r²SCAN", "program": "The DFT code and BoltzTraP2 26.3.1", "known_error": "In our tests on 28 metals, its plasma frequencies missed the measured ones by 13% in the median and were mostly too high, most of all in the magnets Fe and FeSn, at 1.7 and 2.6 times the measured."}, "notes": ["BoltzTraP2 interpolated the bands from 816 irreducible k-points. The sums over the Fermi surface are at 300 K, without spin–orbit coupling. The plasma frequency is Drude's, unscreened. All electrons are taken to have one mean free path λ, which isn't calculated. Correlations that make electrons heavier are left out."], "values": {"plasma_frequency_eV": 4.33, "rms_fermi_velocity_1e5_m_per_s": 5.52, "resistivity_times_mean_free_path_1e-16_ohm_m2": 15.8, "lowest_plasma_frequency_eV": 2.97, "highest_plasma_frequency_eV": 5.15, "resistivity_times_mean_free_path_along_best_axis_1e-16_ohm_m2": 11.2, "resistivity_times_mean_free_path_along_worst_axis_1e-16_ohm_m2": 30.8}, "structure": {"cell": {"a": 4.26, "b": 16.166, "c": 9.39}, "sites": [["Ca", "4a", 0, 0, 0], ["Ca", "4c", 0, 0.1958, 0.25], ["Au", "8f", 0, 0.3535, 0.5243], ["Zn", "4c", 0, 0.3979, 0.25], ["Zn", "4c", 0, 0.5533, 0.25], ["Zn", "8f", 0, 0.1902, 0.6133]], "relaxed_in": "r²SCAN", "starting_structure": "a calculated one from the Alexandria database"}, "ground_state": {"method": "r²SCAN", "program": "dft", "energy_above_hull_meV_per_atom": 50, "magnetic_order": "none"}, "notes_on_the_results": {"notes": ["The plasma frequency is 5.15 eV along a, 4.57 along c and 2.97 along b, with a root mean square of 4.33. On their own k-mesh, these sums have 0.48 states per eV and atom at the Fermi level.", "The resistivity times λ is 11.2 × 10⁻¹⁶ Ω m² along a, 14.7 along c and 30.8 along b, with a harmonic mean of 15.8."]}, "run_times": {"this_property": ["r²SCAN single point with band energies, 7 runs (16 atoms, 144 k-points): from 23 s (bands at 133 k-points) to 66 s (bands at 816 k-points) on 16 vCPUs (Intel Xeon), summing to 5.5 min.", "BoltzTraP2, band interpolation and Boltzmann transport, 4 runs (16 atoms, 10 bands): from 5 s (64 irreducible k-points) to 8 s (816 irreducible k-points) on 4 vCPUs (AMD EPYC), summing to 26 s.", "Together these used 89 vCPU-minutes."]}}